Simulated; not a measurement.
{"formula": "B4TeO8", "space_group": "C2/c", "property": "electronic permittivity and Born charges", "method": {"name": "HSE06 perturbation theory, with the ions held, on the structure from r²SCAN", "program": "dft", "known_error": "In our tests of HSE06 on 19 crystals without moments, the electronic permittivity was typically 2% from the measured one, and at worst 35% too low."}, "notes": ["The indices and the reflectance, at normal incidence, hold well below the gap and above the vibrations, and the polarisability is by Clausius and Mossotti's relation. A single permittivity is a mean over directions, and the single index and the reflectance follow from the mean electronic permittivity. The principal indices are listed lowest first, and the birefringence is their spread.", "Tensors have x along a and y in the plane of a and b, and a Born tensor is that of the atom at its site's listed position, with a row for each direction of the field. An element's sites are numbered in the structure's order.", "The structure's stability wasn't tested in HSE06.", "The values leave out spin–orbit coupling.", "The remaining notes are on the crystal's structure and ground state.", "The gap in r²SCAN is typically 20 to 30% too narrow, by our tests."], "values": {"electronic_permittivity": 3.62, "refractive_index": 1.9, "principal_refractive_indices": [1.815, 1.917, 1.969], "birefringence": 0.154, "reflectance_below_the_gap": 0.097, "electronic_polarisability_Å3_per_formula_unit": 12.5, "electronic_permittivity_tensor": [[3.73, 0, 0.09], [0, 3.3, 0], [0.09, 0, 3.82]], "born_charges_e": [{"site": "B1", "mean": 2.49, "tensor": [[2.19, 0.12, 0.62], [-0.42, 2.79, -0.27], [0.54, -0.17, 2.5]]}, {"site": "B2", "mean": 2.83, "tensor": [[3.2, 0.23, -0.03], [-0.12, 2.53, 0.19], [-0.02, 0.02, 2.75]]}, {"site": "Te", "mean": 4.81, "tensor": [[5.09, 0, -0.36], [0, 3.46, 0], [-0.2, 0, 5.89]]}, {"site": "O1", "mean": -1.88, "tensor": [[-1.87, 0.26, 0.38], [0.58, -1.43, 0.15], [0.09, 0.63, -2.34]]}, {"site": "O2", "mean": -2.0, "tensor": [[-2.83, 0.43, 0.46], [0.35, -1.23, 0.2], [0.58, 0.32, -1.93]]}, {"site": "O3", "mean": -1.9, "tensor": [[-1.28, -0.02, -0.42], [0.03, -2.39, -0.36], [-0.4, -0.46, -2.02]]}, {"site": "O4", "mean": -1.95, "tensor": [[-1.95, 0.4, -0.84], [0.37, -2.01, -0.11], [-0.7, -0.26, -1.91]]}]}, "structure": {"cell": {"a": 15.735, "b": 4.236, "c": 7.444, "beta": 114.77}, "sites": [["B", "8f", 0.1409, 0.1788, 0.492], ["B", "8f", 0.1958, 0.3037, 0.1996], ["Te", "4e", 0, 0.5466, 0.25], ["O", "8f", 0.0487, 0.2698, 0.4795], ["O", "8f", 0.1315, 0.3076, 0.2986], ["O", "8f", 0.1583, 0.1475, 0.0151], ["O", "8f", 0.2158, 0.3544, 0.6646]], "relaxed_in": "r²SCAN", "starting_structure": "a guess, made by putting other elements into another crystal's structure, and relaxing or resizing it with learned potentials"}, "ground_state": {"method": "r²SCAN", "program": "dft", "energy_above_hull_meV_per_atom": 11, "magnetic_order": "none"}, "run_times": {"this_property": ["HSE06 single point (26 atoms, 12 k-points): 15 s on 16 vCPUs (Intel Xeon).", "HSE06 DFPT permittivity and Born charges with their ground state (26 atoms, 12 k-points, further k-points of its own for the field's response): 2.1 min on 16 vCPUs (Intel Xeon).", "Together these used 38 vCPU-minutes."]}}